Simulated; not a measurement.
{"material": "amorphous Y₀.₇Si₀.₃O₁.₄₁N₀.₁₆ on GaN", "family": "amorphous insulators on GaN and silicon carbide", "design": {"channel": "GaN", "host": "Y", "guest": "Si", "share": 0.3, "nitrogen": 0.1}, "what": "one cell of amorphous Y₀.₇Si₀.₃O₁.₄₁N₀.₁₆", "formula": "Y28N6O57Si12", "method": "Quenched from the melt with the learned potential PET-MAD, which also gave the vibrations, and relaxed with its cell in r²SCAN (our DFT code). The gap with vibrations is from one snapshot, so its difference from the gap at rest is noisy. A gap is at Γ. It passes over one filled level for every 20 anions, and up to as many empty ones that are spread over fewer than ten atoms. The optical permittivity is from r²SCAN in VASP.", "check_against_measurements": {"summary": "Barriers for holes were compared with 18 photoemission values from three groups, mostly of simple oxides on GaN. A change of insulator within one group's values was 0.63 eV off, against 1.03 eV for predicting no change, but among the metal oxides alone it was hardly better than predicting no change. Barriers for electrons failed the same check (1.6 eV off, no better than no change), and oxynitrides, the interface's own dipole and the other properties are unchecked.", "properties": {"barrier for holes": {"bar": "missed, with an error in a change of 0.63 eV, where 0.5 was allowed and predicting no change gives 1.03", "least_change_taken_as_resolved": "0.65 eV"}}, "failed": {"barrier for electrons": "an error in a change of 1.63 eV, against a bar of 0.50 and 1.60 for predicting no change"}}, "known_limit": "Against 12 measured cases on GaN and SiC, ten of this method's conduction edges were within about 0.8 eV, as often high as low. MgO's was about 3 eV too low, and that of an oxide of Al and Ti 1.5 eV too high. So a change in the barrier for electrons between insulators was no better than predicting none.", "caveats": ["By our own rule, a cell is partly crystallised if its cations' strongest Bragg peak is over half a perfect crystal's. Glassy ones have 0.15 to 0.4 of it, and some lie between.", "The hybrid's gaps of these glasses can miss those of real films by about 2 eV either way. Silica's is 9.9 eV against a measured 8.9 (Afanas'ev and Stesmans, 2000), and MgO's barriers on GaN are 2.3 eV for holes and 0.1 for electrons, against a measured 1.2 and 2.8 (Supardan and colleagues, 2019)."], "quench_ps": 13.8, "partly_crystallised": false, "density_g_cm3": 4.4, "optical_permittivity_zz": 3.469, "gap_ev": {"r2scan": 4.044, "hse06": 4.963, "dielectric_dependent_pbe0": 6.018, "dielectric_dependent_pbe0_with_vibrations": 5.754}, "cations": {"Si": {"anions_around": 4.0, "median_bond_angstrom": 1.655}, "Y": {"anions_around": 6.536, "median_bond_angstrom": 2.327}}, "largest_force_left_ev_angstrom": 0.034, "structure_from_learned_potential": {"lattice_angstrom": [[11.264, 0.0, 0.0], [0.0, 11.264, 0.0], [0.0, 0.0, 11.264]], "sites_fractional": [["O", 0.8989, 0.2743, 0.8592], ["Si", 0.264, 0.3222, 0.2375], ["Y", 0.1544, 0.9066, 0.496], ["O", 0.0348, 0.5074, 0.502], ["Si", 0.6642, 0.0152, 0.3999], ["O", 0.3552, 0.1254, 0.8021], ["O", 0.7019, 0.228, 0.7187], ["Si", 0.7026, 0.3202, 0.0909], ["O", 0.447, 0.6745, 0.3759], ["O", 0.7686, 0.1102, 0.4578], ["Y", 0.4315, 0.7254, 0.0241], ["O", 0.2226, 0.6996, 0.4564], ["O", 0.2463, 0.6532, 0.7827], ["O", 0.6008, 0.8042, 0.7351], ["Y", 0.9573, 0.1071, 0.9577], ["Y", 0.9017, 0.5925, 0.1417], ["O", 0.4664, 0.0743, 0.0754], ["N", 0.5713, 0.0995, 0.3142], ["Y", 0.8826, 0.8316, 0.3411], ["O", 0.5364, 0.6058, 0.1383], ["O", 0.7238, 0.1849, 0.0579], ["Y", 0.6393, 0.0126, 0.1031], ["O", 0.5906, 0.3198, 0.1911], ["Y", 0.9474, 0.474, 0.8274], ["O", 0.6166, 0.9676, 0.5313], ["O", 0.4674, 0.4269, 0.7052], ["O", 0.3321, 0.4525, 0.2661], ["O", 0.6433, 0.5084, 0.529], ["O", 0.8567, 0.8295, 0.736], ["O", 0.1409, 0.1237, 0.8661], ["Y", 0.8423, 0.5385, 0.4485], ["Y", 0.1544, 0.5985, 0.6269], ["Y", 0.0663, 0.3287, 0.5664], ["N", 0.7109, 0.9115, 0.3016], ["O", 0.6149, 0.8508, 0.9721], ["O", 0.5172, 0.3199, 0.4108], ["O", 0.4725, 0.1739, 0.5985], ["Y", 0.1515, 0.5246, 0.3422], ["O", 0.2544, 0.0584, 0.4157], ["Y", 0.6748, 0.307, 0.5288], ["Y", 0.4436, 0.4421, 0.091], ["O", 0.1271, 0.6458, 0.1774], ["O", 0.2684, 0.4313, 0.514], ["O", 0.233, 0.3093, 0.0985], ["O", 0.073, 0.9053, 0.3129], ["Y", 0.5118, 0.2492, 0.7829], ["Si", 0.9051, 0.0918, 0.5154], ["O", 0.9124, 0.7928, 0.1323], ["Y", 0.3044, 0.4673, 0.8287], ["Y", 0.3267, 0.23, 0.4821], ["Si", 0.1763, 0.6172, 0.0402], ["O", 0.8017, 0.3539, 0.4027], ["Y", 0.8514, 0.8176, 0.9389], ["Y", 0.7465, 0.9884, 0.7089], ["N", 0.9035, 0.1229, 0.663], ["Y", 0.4445, 0.4935, 0.4606], ["O", 0.7864, 0.6554, 0.2995], ["O", 0.8203, 0.3919, 0.1286], ["Y", 0.6003, 0.7289, 0.268], ["Y", 0.4478, 0.9879, 0.6354], ["O", 0.881, 0.3645, 0.6479], ["N", 0.3042, 0.55, 0.011], ["O", 0.4741, 0.8473, 0.178], ["O", 0.8017, 0.9978, 0.9099], ["Y", 0.099, 0.8565, 0.1237], ["Si", 0.5478, 0.8794, 0.847], ["O", 0.5694, 0.0165, 0.797], ["O", 0.049, 0.5724, 0.9786], ["Si", 0.6747, 0.5383, 0.9251], ["O", 0.6406, 0.4086, 0.9901], ["Y", 0.5777, 0.5994, 0.6961], ["Si", 0.5181, 0.2358, 0.2897], ["Y", 0.3095, 0.1572, 0.0028], ["Si", 0.2216, 0.1124, 0.7471], ["Si", 0.847, 0.2466, 0.7271], ["Y", 0.3885, 0.0039, 0.2506], ["O", 0.5458, 0.5992, 0.897], ["O", 0.2296, 0.9789, 0.6848], ["O", 0.405, 0.8559, 0.8587], ["O", 0.9896, 0.1781, 0.4371], ["Si", 0.9381, 0.7502, 0.6496], ["O", 0.9608, 0.6236, 0.7144], ["O", 0.9787, 0.1439, 0.1475], ["Y", 0.1154, 0.1048, 0.2796], ["O", 0.8848, 0.7262, 0.518], ["N", 0.3711, 0.2179, 0.2646], ["O", 0.7781, 0.6181, 0.9877], ["O", 0.2236, 0.0186, 0.1383], ["Si", 0.3651, 0.7298, 0.4801], ["O", 0.2203, 0.7589, 0.0085], ["O", 0.1224, 0.4321, 0.7408], ["O", 0.3672, 0.8708, 0.4948], ["O", 0.0787, 0.795, 0.6462], ["Y", 0.1958, 0.8308, 0.8242], ["O", 0.7319, 0.5089, 0.7959], ["O", 0.4092, 0.6496, 0.5915], ["Y", 0.9304, 0.3055, 0.2704], ["O", 0.4071, 0.3229, 0.9301], ["O", 0.944, 0.9554, 0.4992], ["O", 0.0323, 0.9023, 0.9409], ["O", 0.1999, 0.2028, 0.6375], ["O", 0.9692, 0.4934, 0.2864], ["N", 0.1442, 0.3096, 0.3275]]}, "structure_after_r2scan": {"lattice_angstrom": [[10.928, -0.207, 0.048], [-0.207, 11.626, -0.245], [0.048, -0.245, 11.362]], "sites_fractional": [["O", 0.9064, 0.2625, 0.8634], ["Si", 0.2635, 0.3215, 0.2495], ["Y", 0.1645, 0.9047, 0.4983], ["O", 0.04, 0.5132, 0.4956], ["Si", 0.6652, 0.0249, 0.3818], ["O", 0.3645, 0.1215, 0.798], ["O", 0.6978, 0.2609, 0.7324], ["Si", 0.6926, 0.3311, 0.0856], ["O", 0.4709, 0.6806, 0.3905], ["O", 0.7708, 0.1216, 0.4428], ["Y", 0.4279, 0.7264, 0.0135], ["O", 0.2313, 0.6896, 0.4468], ["O", 0.2445, 0.657, 0.7881], ["O", 0.6114, 0.7799, 0.7248], ["Y", 0.9585, 0.1093, 0.972], ["Y", 0.8976, 0.5969, 0.1409], ["O", 0.4614, 0.0771, 0.0677], ["N", 0.5763, 0.1088, 0.2989], ["Y", 0.8768, 0.8333, 0.3375], ["O", 0.5244, 0.6141, 0.1312], ["O", 0.7147, 0.2011, 0.0482], ["Y", 0.6481, 0.0241, 0.0953], ["O", 0.5795, 0.328, 0.1883], ["Y", 0.95, 0.4647, 0.8174], ["O", 0.6104, 0.9682, 0.5057], ["O", 0.4668, 0.4262, 0.7029], ["O", 0.3371, 0.4517, 0.2749], ["O", 0.6535, 0.5013, 0.5309], ["O", 0.8723, 0.8181, 0.7547], ["O", 0.1441, 0.1283, 0.87], ["Y", 0.8428, 0.5445, 0.4426], ["Y", 0.1686, 0.5976, 0.6238], ["Y", 0.077, 0.3349, 0.5517], ["N", 0.7127, 0.9212, 0.284], ["O", 0.6121, 0.8455, 0.9579], ["O", 0.529, 0.3188, 0.4135], ["O", 0.4895, 0.1789, 0.5982], ["Y", 0.1515, 0.5329, 0.3329], ["O", 0.2694, 0.0505, 0.422], ["Y", 0.687, 0.3046, 0.5367], ["Y", 0.4276, 0.4486, 0.0888], ["O", 0.1218, 0.6511, 0.1742], ["O", 0.2785, 0.4175, 0.5118], ["O", 0.2447, 0.3135, 0.1087], ["O", 0.0724, 0.9096, 0.3218], ["Y", 0.5093, 0.2663, 0.7827], ["Si", 0.8933, 0.0886, 0.5231], ["O", 0.915, 0.7911, 0.1377], ["Y", 0.3064, 0.4758, 0.8255], ["Y", 0.3401, 0.2274, 0.4922], ["Si", 0.1671, 0.6228, 0.0359], ["O", 0.8225, 0.3559, 0.4132], ["Y", 0.8461, 0.8195, 0.9538], ["Y", 0.7502, 0.921, 0.6482], ["N", 0.8617, 0.1026, 0.6684], ["Y", 0.4522, 0.4908, 0.4514], ["O", 0.7804, 0.6614, 0.3023], ["O", 0.8148, 0.4022, 0.1266], ["Y", 0.5945, 0.7408, 0.2551], ["Y", 0.4498, 0.0009, 0.6382], ["O", 0.8977, 0.3383, 0.6532], ["N", 0.2937, 0.5529, 0.0103], ["O", 0.4556, 0.8464, 0.1737], ["O", 0.8071, 0.9924, 0.9826], ["Y", 0.1028, 0.8613, 0.1249], ["Si", 0.5557, 0.8669, 0.8291], ["O", 0.597, 0.9898, 0.7701], ["O", 0.0361, 0.575, 0.9747], ["Si", 0.6673, 0.5434, 0.9304], ["O", 0.6298, 0.4172, 0.9913], ["Y", 0.5852, 0.587, 0.6948], ["Si", 0.519, 0.2403, 0.2886], ["Y", 0.3079, 0.1631, 0.0018], ["Si", 0.222, 0.1161, 0.748], ["Si", 0.8428, 0.2329, 0.7361], ["Y", 0.3874, 0.0109, 0.2374], ["O", 0.5353, 0.5923, 0.8916], ["O", 0.2185, 0.9855, 0.6844], ["O", 0.4069, 0.856, 0.8392], ["O", 0.0082, 0.1571, 0.466], ["Si", 0.9418, 0.736, 0.6588], ["O", 0.9639, 0.6112, 0.7078], ["O", 0.9767, 0.1503, 0.1611], ["Y", 0.1112, 0.1069, 0.2939], ["O", 0.8635, 0.7284, 0.5367], ["N", 0.3649, 0.2193, 0.2786], ["O", 0.7589, 0.6308, 0.0044], ["O", 0.2143, 0.029, 0.1405], ["Si", 0.3733, 0.7229, 0.4894], ["O", 0.2169, 0.759, 0.0048], ["O", 0.13, 0.4381, 0.7306], ["O", 0.3647, 0.8562, 0.5276], ["O", 0.0846, 0.7851, 0.6398], ["Y", 0.1958, 0.8325, 0.8228], ["O", 0.7382, 0.5137, 0.8069], ["O", 0.4023, 0.6334, 0.5919], ["Y", 0.9268, 0.3146, 0.2597], ["O", 0.3925, 0.3303, 0.9252], ["O", 0.9033, 0.9496, 0.5029], ["O", 0.0391, 0.9038, 0.9469], ["O", 0.2053, 0.2077, 0.6462], ["O", 0.9654, 0.5012, 0.2809], ["N", 0.1322, 0.3131, 0.329]]}, "run_times": ["r²SCAN and HSE06 on the channel's crystal in our DFT code (4 atoms): 11 s on 16 vCPUs (Intel Xeon).", "melt, quench and vibrations of the glass with PET-MAD, 6 runs (103 atoms): 1,673 to 2,345 s each on 4 vCPUs (AMD EPYC).", "r²SCAN relaxation of the glass in our DFT code, 6 runs (103 atoms): 147 to 451 s each on 16 vCPUs (AMD EPYC, Intel Xeon).", "levels of the glass in our DFT code, once with HSE06 and twice with dielectric-dependent PBE0, 6 runs (103 atoms): 207 to 325 s each on 16 vCPUs (AMD EPYC, Intel Xeon).", "melt and quench of the insulator on the channel with PET-MAD, 10 runs (287 atoms): 1,504 to 4,053 s each on 16 vCPUs (AMD EPYC).", "r²SCAN relaxation of the stack in our DFT code, 10 runs (377 atoms): 368 to 850 s each on 16 vCPUs (AMD EPYC, Intel Xeon)."]}